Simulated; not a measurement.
{"formula": "ZnGaAl14", "space_group": "Amm2", "property": "orbital make-up of the electronic states", "method": {"name": "r²SCAN, with Löwdin's projections of the states", "program": "our DFT code", "known_error": "In our tests on 61 crystals, our DFT code and VASP agreed within 0.05 eV on a centre and 1 point on a share nine times in ten, but another choice of orbitals often changes a share by 10 to 60% of itself, and typically moves a centre by 0.1 eV, or by 0.3 for an early metal's d and 0.7 for a metal's p."}, "notes": ["Our DFT code projects the states on free atoms' orbitals, made orthogonal by Löwdin's method, and our own script averages over energy, so counts and shares are approximate.", "A shell's centre is the mean energy of the middle 80% of its filled states, over all its element's atoms, and its marks are the means around their 10% and 90% points. Its count includes its share of the bonds, so a formally empty shell has one too.", "In our tests against measurement (in arXiv:1505.05245 and arXiv:2007.11150), r²SCAN put the d states of Zn and Cd 1.6 to 3.2 eV too high.", "Energies are from the Fermi level, and states are counted down to −17 eV. A shell may have gaps between its marks, so its centre is a mean and needn't be a level. Weight in a distant band can pull a mark far out, and the centre too.", "Densities of states are of both spins, and are converged to about 5%, except beside narrow peaks and in dips. Those at the Fermi level are averaged over about 0.1 eV, so beside a steep edge they take in its tail.", "The rest of the states lies in shells that aren't named, such as most elements' outer s, or in no orbital, as between the atoms. Most metals' empty p shells aren't projected on, so their neighbours' counts and shares take in part of that weight."], "structure": {"cell": {"a": 9.244, "b": 5.646, "c": 9.766}, "sites": [["Zn", "2a", 0, 0, 0], ["Ga", "2a", 0, 0, 0.4989], ["Al", "2b", 0.5, 0, 0.3335], ["Al", "2b", 0.5, 0, 0.8337], ["Al", "4c", 0.2485, 0, 0.1669], ["Al", "4c", 0.2503, 0, 0.6673], ["Al", "4d", 0, 0.2495, 0.7497], ["Al", "4e", 0.5, 0.2495, 0.0837], ["Al", "8f", 0.2493, 0.249, 0.9168]], "relaxed_in": "r²SCAN", "starting_structure": "a calculated one from the Alexandria database"}, "values": {"filled_shells": {"Zn 3d": {"electrons_per_atom": 9.9, "centre_eV": -7.95, "lower_mark_eV": -8.2, "upper_mark_eV": -7.5}, "Ga 4s": {"electrons_per_atom": 1.2, "centre_eV": -5.99, "lower_mark_eV": -10.6, "upper_mark_eV": -1.2}, "Ga 4p": {"electrons_per_atom": 2.3, "centre_eV": -4.39, "lower_mark_eV": -8.9, "upper_mark_eV": -0.8}, "Al 3p": {"electrons_per_atom": 2.1, "centre_eV": -4.59, "lower_mark_eV": -9.2, "upper_mark_eV": -0.9}}, "states_at_the_fermi_level_per_eV_per_atom": 0.37, "mean_states_per_eV_per_atom_in_ranges_from_the_fermi_level": {"−1.5 to 0 eV": 0.34, "−0.3 to 0 eV": 0.35, "0 to 0.3 eV": 0.37, "0 to 1.5 eV": 0.38}, "shares_at_the_fermi_level_percent": {"Al 3p": 58, "Ga 4p": 4, "Ga 4s": 2, "the rest": 35}, "states_at_the_fermi_level_per_eV_per_atom_of_its_element": {"Zn 3d": 0.018, "Ga 4s": 0.1, "Ga 4p": 0.26, "Al 3p": 0.25}}, "ground_state": {"method": "r²SCAN", "program": "our DFT code", "energy_above_hull_meV_per_atom": 34, "magnetic_order": "none"}, "notes_on_the_results": {"notes": ["Within 1.5 eV of the Fermi level the density of states, per eV and atom and averaged over about 0.1 eV, is highest (0.45) at +1.20 eV. Within 1.5 eV of the Fermi level it is lowest (0.29) at −1.05 eV."]}, "run_times": {"this_property": ["Our DFT code, r²SCAN single point with density of states (16 atoms, 196 k-points, 1,372-point k-mesh for the density of states): 29 s on 16 vCPUs (AMD EPYC)."]}}